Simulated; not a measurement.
{"step": "CH3CH2OH* → CH3CH2O* + H*", "covered_by": "dmpd*, 2 in the cell, or 1.3 a nm²", "abbreviations": {"dmpd": "2,4-dimethylpentadienyl, C7H11"}, "face": "Ru(0001)", "about": "Part of a network of reactions for the thermal atomic layer deposition of Ru on itself. The slab was cut from the crystal at rev-vdW-DF2's lattice (a = 2.711, c = 4.276 Å), and is 6.4 Å thick, with its lowest 50% of atoms held. In rev-vdW-DF2's tests of this slab with Cl, CO and an adatom, a finer k-mesh than the energies' moved an energy of adsorption by up to 0.01 eV (0.5%), a wider cell (where the site was the same) by 0.01 eV (0.6%), and more held layers by 0.07 eV (3.3%), where the percentages are of those energies' mean size.", "method": "Plane-wave PAW DFT in our DFT code. rev-vdW-DF2 made the structures and vibrations, from starts that learned potentials proposed, and r²SCAN+rVV10, optB88-vdW and RPBE are single points on those structures. optB88-vdW is close kin to rev-vdW-DF2, so their agreement shows little. RPBE has no dispersion, so it binds large fragments too weakly, to the slab and to each other. A star marks what is adsorbed. Energies are electronic, with no zero-point energy unless they say so. PET-MAD ran with D3 dispersion. The slab is Ru100, with its lowest 50 atoms held, in a cell of 1.59 nm² by 25 Å, with a dipole correction. Its k-mesh is 2×2 shifted for structures and 3×3 shifted for energies, which are extrapolated from a Gaussian smearing of 0.2 eV. Each energy had a search for lower electronic states. rev-vdW-DF2's also tested for a magnet, and the other methods have spin only where it found one. In a bond or a structure the slab's atoms are marked (s) and the layer's (l), and z is from the slab's highest atom under the layer alone. Atoms count as bonded within 1.22 times the sum of their covalent radii plus 0.1 Å, and hollows of different stacking aren't told apart. Wavenumbers are with the slab held still, so by the reduced mass the stretch of a bond to one of its atoms is too low, by up to about half where that atom is much the lighter. The layer is held still too, so the stretch of a heavy atom's bond to one of its light atoms can be several times too low. The layer's copies are spectators, and whatever the equation names is added to them. Every structure has that same count, which stay whole on the slab but are arranged anew, and its energy is taken against the layer alone, as its own search arranged it, which needn't be the lowest way. What is added can squeeze the spectators into the rest of a small cell, which can cost more than on a wide face at this coverage. Only a metal atom that is added, bare or in a complex, may bond to spectators, and not if one of its ligands is their like. Any other bond to one counts as another species, and so as another step. Whether such a layer would form, or last at a process's temperature, isn't tested here. Each reactant and product is at its lowest found, in a cell of its own with the whole layer.", "the_layer_alone_in_rev-vdW-DF2": {"copies_by_their_bonds": {"C to 1 Ru (×3); C to 3 Ru (×2); H to 1 Ru": 2}}, "search": "The learned potential PET-MAD began 18 scans and 40 guesses with the bonds half made, tried tops in 64 further arrangements of the spectators, and refined the lowest. DFT tried 3 of its lowest paths, and a lower one may exist. Moves between sites, of the spectators too, are taken to be faster than the step.", "known_errors": ["Against 15 barriers of small molecules on Ru, Rh, Ir and NiAl, derived from measurements (three are those of functionals that match molecular beams, one of them RPBE), the mean absolute error was 0.41 eV (46% of the mean size) in rev-vdW-DF2, 0.50 (55%) in r²SCAN+rVV10, 0.35 (39%) in optB88-vdW and 0.16 (18%) in RPBE. On average rev-vdW-DF2 put the 7 from the gas 0.56 eV (77%) too low, the 5 splittings on the surface 0.29 eV (31%) too low and the 3 recombinations 0.28 eV (22%) too high. In rev-vdW-DF2, 29 differences between them of over 0.2 eV (0.87 on average) were 58% off, and 86% had the right sign. So rev-vdW-DF2 missed our pass mark (0.2 eV and 25%, with differences under 50% off and 85% right in sign). RPBE met it. Trends between faces are barely tested. No measured case had a halogen, a precursor or a large ligand, or was on Mo or a silicide.", "That check is of clean faces. Among spectators only two values were checked, water's binding among O on Ru and CO's barrier to burning among O on Rh (with 0.44 of a layer, against the measured 0.5), and the mean absolute error was 0.18 eV (20% of the mean size) in rev-vdW-DF2, 0.33 (37%) in r²SCAN+rVV10, 0.18 (21%) in optB88-vdW and 0.27 (30%) in RPBE. These are too few for a pass.", "A lower arrangement may exist. A fragment that is no step's reactant has seldom had such a start.", "Of 161 random states and tops on covered faces, a search twice as long from another seed found one lower by over 0.1 eV for 29 (18%), by 1.12 eV at most, and only a higher one for 25. It found one for 1 of the 2 that had none.", "In 14 random cases with no spin in the narrower cells, VASP's r²SCAN+rVV10 gave the saddles' heights over their two ends within 0.008 eV of this program's on average (1.0% of their mean size), and 0.04 eV at worst."], "outcome": "The top is a saddle that was converged on DFT's forces, with a negative curvature along its mode. DFT relaxations from its two sides gave the structures before and after it. Those could stop at 0.05 eV/Å, so either may be a shelf and no true minimum.", "top_above_the_reactants_eV": {"covered": {"rev-vdW-DF2": 0.59, "r²SCAN+rVV10": 0.64, "optB88-vdW": 0.64, "RPBE": 0.71, "range": "0.12 eV, 19% of their mean size (0.05 eV without RPBE)"}, "clean": {"rev-vdW-DF2": 0.72, "r²SCAN+rVV10": 0.77, "optB88-vdW": 0.77, "RPBE": 0.85}}, "top_above_the_free_molecule_eV": {"covered": {"rev-vdW-DF2": -0.1, "r²SCAN+rVV10": -0.22, "optB88-vdW": -0.11, "RPBE": 0.86, "range": "1.08 eV, 335% of their mean size (0.12 eV without RPBE)", "signs": "differ, but only by RPBE's"}, "clean": {"rev-vdW-DF2": -0.12, "r²SCAN+rVV10": -0.25, "optB88-vdW": -0.11, "RPBE": 0.83}}, "top_above_the_products_eV": {"covered": {"rev-vdW-DF2": 1.25, "r²SCAN+rVV10": 1.38, "optB88-vdW": 1.27, "RPBE": 1.1, "range": "0.28 eV, 22% of their mean size (0.13 eV without RPBE)"}, "clean": {"rev-vdW-DF2": 1.47, "r²SCAN+rVV10": 1.6, "optB88-vdW": 1.47, "RPBE": 1.39}}, "reaction_energy_eV": {"covered": {"rev-vdW-DF2": -0.66, "r²SCAN+rVV10": -0.74, "optB88-vdW": -0.63, "RPBE": -0.39, "range": "0.35 eV, 58% of their mean size (0.11 eV without RPBE)", "signs": "agree"}, "clean": {"rev-vdW-DF2": -0.75, "r²SCAN+rVV10": -0.83, "optB88-vdW": -0.7, "RPBE": -0.54}}, "rise_of_the_top_from_the_clean_face_eV": {"rev-vdW-DF2": 0.02, "r²SCAN+rVV10": 0.02, "optB88-vdW": 0.0, "RPBE": 0.04, "range": "0.04 eV, of values near zero (0.02 eV without RPBE)", "signs": "too near zero to tell"}, "rates": {"about": "By transition-state theory, at kT/h over the highest in free energy of the top and the two sides, with no tunnelling, diffusion or count of equivalent paths. Where two fragments meet, a constant is per site, and is to be multiplied by both coverages. The adsorbate's atoms vibrate harmonically on a rigid slab, with imaginary modes and those under 50 cm⁻¹ raised to that, which understates the entropy of what is loosely bound. They leave out the layer's own vibrations and the entropy of its arrangements.", "°C": [200, 300, 400], "forward": {"rev-vdW-DF2_zero_point_change_to_the_top_eV": -0.23, "rev-vdW-DF2_prefactor_over_the_top_at_300_°C_per_s": "4.1e+12", "log10_rate_constant_per_s": {"rev-vdW-DF2": [8.7, 9.4, 9.9], "r²SCAN+rVV10": [8.2, 9.0, 9.6], "optB88-vdW": [8.2, 9.0, 9.6], "RPBE": [7.4, 8.4, 9.1], "range": [1.3, 1.0, 0.8], "range_without_RPBE": [0.5, 0.4, 0.3]}}, "backward": {"rev-vdW-DF2_zero_point_change_to_the_top_eV": -0.1, "rev-vdW-DF2_prefactor_over_the_top_at_300_°C_per_s": "2.6e+13", "log10_rate_constant_per_s": {"rev-vdW-DF2": [1.1, 3.3, 4.9], "r²SCAN+rVV10": [-0.2, 2.2, 3.9], "optB88-vdW": [0.9, 3.2, 4.8], "RPBE": [2.8, 4.7, 6.1], "range": [3.0, 2.5, 2.2], "range_without_RPBE": [1.3, 1.1, 1.0]}}, "from_the_gas": {"about": "Of an ideal gas that is trapped at every collision, and then either leaves or takes this step, on 15 sites a nm². It assumes a free way to where the path begins, which may be a ready hole in the layer, so the real chance may be orders of magnitude lower.", "collisions_per_site_and_s_at_10_Pa": [12000.0, 11000.0, 10000.0], "log10_chance_per_collision_if_the_way_in_is_free": {"rev-vdW-DF2": [-0.9, -1.3, -1.5], "r²SCAN+rVV10": [-0.1, -0.4, -0.7], "optB88-vdW": [-0.8, -1.2, -1.4], "RPBE": [-11.1, -9.7, -8.7], "range": [11.0, 9.3, 8.0], "range_without_RPBE": [0.8, 0.9, 0.8]}}}, "in_rev-vdW-DF2": {"apart": {"CH3CH2OH*": "O to 1 Ru", "CH3CH2O*": "O to 3 Ru", "H*": "H to 3 Ru"}, "along_the_path": {"before": {"eV_against_the_top_on_the_structures_mesh": -0.59, "parting_O8–H9_Å": 0.99, "bonded": "O to 1 Ru"}, "top": {"eV_against_the_top_on_the_structures_mesh": 0.0, "parting_O8–H9_Å": 1.42, "bonded": "O to 1 Ru; H to 1 Ru"}, "after": {"eV_against_the_top_on_the_structures_mesh": -1.05, "parting_O8–H9_Å": 2.97, "bonded": "O to 2 Ru; H to 3 Ru"}}, "at_the_top": {"bonds_to_the_slab_Å": {"O8–Ru(s)": [2.15], "H9–Ru(s)": [1.96]}, "own_bonds_Å": {"C1–H2": 1.1, "C1–H3": 1.1, "C1–H4": 1.11, "C1–C5": 1.52, "C5–H6": 1.12, "C5–H7": 1.11, "C5–O8": 1.42}, "bader_charge_e": -0.41, "bader_charges_e": {"C1": 0.02, "H2": -0.01, "H3": -0.01, "H4": -0.01, "C5": 0.5, "H6": -0.02, "H7": -0.0, "O8": -0.98, "H9": 0.1}, "work_function_eV": {"the_layer_alone": 3.85, "with_it": 3.77}, "wavenumbers_cm-1": "1146i 47 69 105 137 198 254 340 420 600 765 845 863 1014 1067 1110 1235 1317 1339 1405 1413 1431 2695 2869 2890 2960 2996", "to_the_nearest_spectators_Å": ["O8–H(l) 2.88", "O8–H(l) 3.25"], "structure_Å": "C1 0.00 0.00 3.33; H2 -0.86 0.23 3.99; H3 0.93 0.16 3.90; H4 -0.02 0.71 2.49; C5 -0.09 -1.43 2.82; H6 -1.04 -1.57 2.25; H7 -0.11 -2.15 3.67; O8 1.03 -1.75 2.00; H9 0.80 -2.89 1.20; Ru(s) 0.97 -1.31 -0.10; Ru(s) -0.40 -3.71 -0.12; H(l) 3.63 -0.71 2.69; H(l) 2.95 -4.24 2.82"}}, "notes": ["Some of the clean face's values are from a cell of another width.", "In RPBE the reactant lies above the free molecule at this structure, so barriers and rates from that state mean little there."], "doubts": ["The barrier to getting through the layer from the gas has no estimate here, and may be what limits this step."], "run_times": ["a search for a fragment's layers with the learned potential PET-MAD (244 atoms): 5,777 s on 16 vCPUs (AMD EPYC).", "anneals by molecular dynamics, and relaxations with a learned potential, and not DFT (136 atoms): 109 s on one shared H100.", "relaxations with a learned potential, and not DFT (136 atoms): 1 s on one shared H100.", "rev-vdW-DF2 relaxation of a slab in our DFT code, 4 runs (136 atoms): 282 to 364 s each on 16 vCPUs (AMD EPYC).", "rev-vdW-DF2 single point on a slab in our DFT code, with a search for lower electronic states, 4 runs (136 to 145 atoms): 92 to 1,024 s each on 16 vCPUs (AMD EPYC).", "a search for a fragment's poses with the learned potential PET-MAD (109 atoms): 677 s on 16 vCPUs (AMD EPYC).", "a search for a step's saddles with the learned potential PET-MAD, 2 runs (109 to 145 atoms): 717 to 766 s each on 16 vCPUs (AMD EPYC).", "a search for a fragment's poses among spectators with the learned potential PET-MAD (145 atoms): 802 s on 16 vCPUs (Intel Xeon).", "rev-vdW-DF2 search for a saddle and its ends in our DFT code, with the learned potential PET-MAD choosing the steps (145 atoms): 2,610 s on 16 vCPUs (AMD EPYC).", "r²SCAN+rVV10 single point on a slab in our DFT code, with a search for lower electronic states, 2 runs (136 to 145 atoms): 489 to 892 s each on 16 vCPUs (AMD EPYC, Intel Xeon).", "optB88-vdW single point on a slab in our DFT code, with a search for lower electronic states, 2 runs (136 to 145 atoms): 107 to 145 s each on 16 vCPUs (AMD EPYC).", "RPBE single point on a slab in our DFT code, with a search for lower electronic states, 2 runs (136 to 145 atoms): 117 to 151 s each on 16 vCPUs (AMD EPYC, Intel Xeon).", "rev-vdW-DF2 force constants of an adsorbate by finite differences in our DFT code, 2 runs (145 atoms): 854 to 1,297 s each on 16 vCPUs (AMD EPYC)."]}